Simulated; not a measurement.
{"formula": "Hf4Cr2In5", "space_group": "P2/m", "property": "Bader charges", "method": {"name": "r²SCAN, with Bader's analysis of the density", "program": "our DFT code", "known_error": "In our tests on over 100 crystals, our DFT code's and VASP's mean charges of an element differed by 0.01 e in the median, and by about 0.3 e at most, in perchlorates, where our DFT code's match a calculation with all the electrons."}, "notes": ["Sites are numbered by element in the order of the structure's list, and are given only where an element's atoms differ by 0.05 e or more.", "A Bader charge is not an oxidation state: in a salt it's usually smaller, and in an alloy it also counts how the atoms share the space.", "Our own script averages the atoms' charges, and gives any maximum of the density on a bond between two like atoms of a non-metal or metalloid to those atoms.", "Electrons between the atoms, as in an electride, count as an atom's unless the density has a maximum there.", "The values leave out spin–orbit coupling.", "The remaining notes are on the crystal's structure and ground state.", "r²SCAN puts the magnetic metals Cr, Fe and Co too low in energy beside many of their compounds, so one that has been made can seem unstable, most of all where that element is among its competing phases.", "r²SCAN can give a metal moments that are too large, or that the real one lacks, and can choose the wrong order."], "values": {"mean_charges_e": {"Hf": 1.04, "Cr": -0.71, "In": -0.55}, "charges_of_unlike_sites_e": {"In1": -0.47, "In2": -0.56, "In3": -0.58}, "mean_basin_volumes_Å3": {"Hf": 17.3, "Cr": 17.3, "In": 25.1}}, "structure": {"cell": {"a": 7.624, "b": 3.202, "c": 9.419, "beta": 94.31}, "sites": [["Hf", "2m", 0.2788, 0, 0.5633], ["Hf", "2m", 0.3142, 0, 0.1388], ["Cr", "2n", 0.425, 0.5, 0.3634], ["In", "1b", 0, 0.5, 0], ["In", "2n", 0.0477, 0.5, 0.3264], ["In", "2n", 0.3425, 0.5, 0.8562]], "relaxed_in": "r²SCAN", "starting_structure": "a calculated one from the Alexandria database"}, "ground_state": {"method": "r²SCAN", "program": "our DFT code", "energy_above_hull_meV_per_atom": 88, "magnetic_order": "ferromagnetic"}, "run_times": {"this_property": ["Our DFT code, r²SCAN single point with Bader charges (11 atoms, 400 k-points, spin-polarised): 87 s on 16 vCPUs (Intel Xeon)."]}}